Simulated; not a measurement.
{"formula": "Na2Ga2GeS6", "space_group": "Fdd2", "property": "Bader charges", "method": {"name": "r²SCAN, with Bader's analysis of the density", "program": "our DFT code", "known_error": "In our tests on over 100 crystals, our DFT code's and VASP's mean charges of an element differed by 0.01 e in the median, and by about 0.3 e at most, in perchlorates, where our DFT code's match a calculation with all the electrons."}, "notes": ["Sites are numbered by element in the order of the structure's list, and are given only where an element's atoms differ by 0.05 e or more.", "A Bader charge is not an oxidation state: in a salt it's usually smaller, and in an alloy it also counts how the atoms share the space.", "Our own script averages the atoms' charges, and gives any maximum of the density on a bond between two like atoms of a non-metal or metalloid to those atoms.", "The remaining notes are on the crystal's structure and ground state.", "The gap in r²SCAN is typically 20 to 30% too narrow, by our tests."], "values": {"mean_charges_e": {"Na": 0.88, "Ga": 1.32, "Ge": 1.46, "S": -0.97}, "charges_of_unlike_sites_e": {"S1": -0.93, "S2": -1.01, "S3": -0.98}, "mean_basin_volumes_Å3": {"Na": 10.7, "Ga": 12.3, "Ge": 12.6, "S": 33.4}}, "structure": {"cell": {"a": 12.588, "b": 22.667, "c": 7.322}, "sites": [["Na", "16b", 0.0834, 0.2049, 0], ["Ga", "16b", 0.1092, 0.1171, 0.538], ["Ge", "8a", 0, 0, 0.2536], ["S", "16b", 0.0502, 0.4251, 0.5806], ["S", "16b", 0.0643, 0.3612, 0.0689], ["S", "16b", 0.1109, 0.2735, 0.6763]], "relaxed_in": "r²SCAN", "starting_structure": "a measured one from the Crystallography Open Database"}, "ground_state": {"method": "r²SCAN", "program": "our DFT code", "energy_above_hull_meV_per_atom": 0, "magnetic_order": "none"}, "run_times": {"this_property": ["Our DFT code, r²SCAN single point with Bader charges (22 atoms, 75 k-points): 51 s on 4 vCPUs (AMD EPYC)."]}}